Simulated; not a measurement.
{"formula": "Hg3(BO3)2", "space_group": "R-3c", "property": "electric field gradients and quadrupole couplings", "method": {"name": "r²SCAN+rVV10", "program": "dft", "known_error": "These runs use's own PAW data, which differ from the ground state's."}, "notes": ["The gradients are for atoms at rest. Vzz is the tensor's principal value of largest size. A coupling is the size of eQVzz/h, for the isotope's tabulated quadrupole moment Q (Stone, IAEA, INDC(NDS)-0833, 2021).", "Spin–orbit coupling is left out, which can move the gradients at and beside Hg. In our tests it moved some heavy elements' by next to nothing, and Bi's in Bi₂Se₃ by over half.", "We haven't compared a gradient at Hg with measurement, so the known error doesn't cover it.", "The remaining notes are on the crystal's structure and ground state.", "The gap in r²SCAN+rVV10 is typically 20 to 30% too narrow, by our tests."], "caution": "The crystal's structure or ground state is in some doubt; see the notes after the results.", "structure": {"cell": {"a": 8.983, "c": 12.519}, "sites": [["Hg", "18e", 0.358, 0, 0.25], ["B", "12c", 0, 0, 0.1149], ["O", "36f", 0.0768, 0.1761, 0.3855]], "relaxed_in": "r²SCAN+rVV10", "starting_structure": "a measured one from the Crystallography Open Database"}, "values": {"sites": {"Hg": {"Vzz_1e21_V_per_m2": -58.1, "asymmetry": 0.02, "Vzz_axis": "towards a neighbouring O", "isotope": "201Hg", "quadrupole_coupling_size_MHz": 544, "highest_NQR_line_MHz": 272}, "B": {"Vzz_1e21_V_per_m2": 2.56, "asymmetry": 0.0, "isotope": "11B", "quadrupole_coupling_size_MHz": 2.51, "highest_NQR_line_MHz": 1.25}, "O": {"Vzz_1e21_V_per_m2": 8.6, "asymmetry": 0.5, "isotope": "17O", "quadrupole_coupling_size_MHz": 5.32, "highest_NQR_line_MHz": 1.53}}}, "ground_state": {"method": "r²SCAN+rVV10", "program": "dft", "energy_above_hull_meV_per_atom": 0, "magnetic_order": "none"}, "notes_on_the_results": {"notes": ["Among the atoms of Hg, Vzz lies along 3 different directions.", "The remaining notes are on the crystal's structure and ground state.", "Learned potentials relaxed some other structures of this formula and put them higher, and DFT didn't calculate them, so one may still be lower."]}, "run_times": {"this_property": ["r²SCAN+rVV10 single point with electric field gradients (22 atoms, 175 k-points): 17 s on 4 vCPUs (Intel Xeon)."]}}